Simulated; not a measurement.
{"formula": "Mg8Ir2Pt", "space_group": "Immm", "property": "plasma frequency and Fermi velocity", "method": {"name": "r²SCAN", "program": "The DFT code and BoltzTraP2 26.3.1", "known_error": "In our tests on 28 metals, its plasma frequencies missed the measured ones by 13% in the median and were mostly too high, most of all in the magnets Fe and FeSn, at 1.7 and 2.6 times the measured."}, "notes": ["BoltzTraP2 interpolated the bands from 783 irreducible k-points. The sums over the Fermi surface are at 300 K, without spin–orbit coupling. The plasma frequency is Drude's, unscreened. All electrons are taken to have one mean free path λ, which isn't calculated. Correlations that make electrons heavier are left out."], "structure": {"cell": {"a": 4.455, "b": 6.612, "c": 13.135}, "sites": [["Mg", "4g", 0, 0.2902, 0], ["Mg", "4i", 0, 0, 0.1634], ["Mg", "8l", 0, 0.2253, 0.3467], ["Ir", "4j", 0.5, 0, 0.3168], ["Pt", "2b", 0, 0.5, 0.5]], "relaxed_in": "r²SCAN", "starting_structure": "a calculated one from the Alexandria database"}, "values": {"plasma_frequency_eV": 5.05, "rms_fermi_velocity_1e5_m_per_s": 6.84, "resistivity_times_mean_free_path_1e-16_ohm_m2": 14.2, "lowest_plasma_frequency_eV": 4.44, "highest_plasma_frequency_eV": 5.39, "resistivity_times_mean_free_path_along_best_axis_1e-16_ohm_m2": 12.3, "resistivity_times_mean_free_path_along_worst_axis_1e-16_ohm_m2": 18.5}, "ground_state": {"method": "r²SCAN", "program": "dft", "energy_above_hull_meV_per_atom": 29, "magnetic_order": "none"}, "notes_on_the_results": {"notes": ["The plasma frequency is 5.39 eV along b, 5.28 along a and 4.44 along c, with a root mean square of 5.05. On their own k-mesh, these sums have 0.37 states per eV and atom at the Fermi level.", "The resistivity times λ is 12.3 × 10⁻¹⁶ Ω m² along b, 13.3 along a and 18.5 along c, with a harmonic mean of 14.2.", "The remaining notes are on the crystal's structure and ground state.", "The crystal's relaxation began in space group C2/m with 11 atoms in the primitive cell, and ended within 0.03 Å of the higher symmetry of space group Immm."]}, "run_times": {"this_property": ["r²SCAN single point with band energies, 5 runs (11 atoms, 243 k-points): from 11 s (bands at 112 k-points) to 23 s (bands at 783 k-points) on 16 vCPUs (AMD EPYC), summing to 82 s.", "BoltzTraP2, band interpolation and Boltzmann transport, 3 runs (11 atoms, 7 bands): from 7 s (112 irreducible k-points) to 12 s (783 irreducible k-points) on 4 vCPUs, summing to 28 s.", "Together these used 24 vCPU-minutes."]}}